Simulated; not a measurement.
{"formula": "Y2O2(O2)", "space_group": "C2/m", "property": "band gap", "method": {"name": "HSE06, without phonons or spin–orbit coupling, but for the values that name the coupling", "program": "dft"}, "notes": ["HSE06's band edges were sought on its k-mesh, at points where the ground state's bands lie at or near their edges, and where its own levels pointed to a narrower gap. So a place that symmetry doesn't fix is usually taken from those bands, and is only rough.", "Coordinates of k are in the reciprocal axes of the conventional cell."], "structure": {"cell": {"a": 6.699, "b": 3.751, "c": 6.188, "beta": 96.78}, "sites": [["Y", "4i", 0.1875, 0, 0.2294], ["O", "4i", 0.1476, 0, 0.8546], ["O", "4i", 0.4104, 0, 0.5589]], "relaxed_in": "r²SCAN", "starting_structure": "a calculated one from the Open Quantum Materials Database"}, "values": {"band_gap_eV": 5.74, "gap_type": "indirect", "valence_top_at": "zone-boundary point k = (0.5, 0.5, −0.5)", "conduction_bottom_at": "near k = (1.01, 0.25, −0.45)", "least_direct_gap_eV": 5.91, "least_direct_gap_at": "near k = (1.01, 0.25, −0.45)", "band_gap_with_spin_orbit_eV": 5.74}, "ground_state": {"method": "r²SCAN", "program": "dft", "energy_above_hull_meV_per_atom": 1, "band_gap_eV": 4.37, "magnetic_order": "none"}, "notes_on_the_results": {"notes": ["Spin–orbit coupling doesn't change the gap in r²SCAN on this structure, and so is taken not to change HSE06's."], "on_the_method": {"known_error": "In our tests on crystals other than halides to which it gave 4 to 6 eV, HSE06 missed 14 measured band gaps by 0.4 eV on average, nearly always too narrow, and 28 edges of absorption by as much, either way."}}, "run_times": {"this_property": ["HSE06 single point with band energies (6 atoms, 75 k-points, bands at 10 k-points): 22 s on 16 vCPUs (AMD EPYC).", "r²SCAN+SOC single point with band energies (6 atoms, 120 k-points, with a search for the band edges): 29 s on 16 vCPUs (AMD EPYC).", "Together these used 14 vCPU-minutes.", "Of these, the runs added for a study of the band edges with spin–orbit coupling used 7.7 vCPU-minutes."]}}